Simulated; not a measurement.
{"formula": "FrPbAs", "space_group": "R3m", "property": "refractive index and optical absorption", "method": {"name": "r²SCAN+rVV10 by independent particles, moved to HSE06's gap, without excitons, local fields, phonons or spin–orbit coupling", "program": "dft", "known_error": "In our test on PbTe, whose gap spin–orbit coupling nearly closes, this method falsely made it a solar cell of 28% efficiency."}, "notes": ["The onsets share the error of HSE06's gap. In our tests on 56 compounds of Tl, Pb or Bi, HSE06 without spin–orbit coupling missed the measured gap by 0.5 eV on average, and was usually too wide.", "Coordinates of k are in the reciprocal axes of the conventional cell.", "The remaining notes are on the crystal's structure and ground state.", "Nearly all the compounds of Fr from which the hull is built are copies of like elements' compounds, so a missing competing phase is likelier than usual.", "The ground state's two gaps alone don't show whether spin–orbit coupling has inverted the bands.", "Without spin–orbit coupling, the gap in r²SCAN+rVV10 of a compound of Pb, Bi or Po can be far wider than the real one, as it is in PbTe and Bi₂Te₃.", "With spin–orbit coupling a gap in r²SCAN+rVV10 is usually too narrow, unless the bands are inverted, so it needn't be nearer the real one than the gap without."], "caution": "Some of these results are doubtful; see the notes after them.", "values": {"refractive_index_at_long_wavelengths": 3.36, "electronic_permittivity": 11.3, "refractive_index_at_589_nm": 3.7, "refractive_index_at_589_nm_by_polarisation": {"across c": 3.95, "along c": 3.15}, "birefringence_at_long_wavelengths": 0.335, "birefringence_at_589_nm": 0.797, "abbe_number": null, "onset_of_direct_absorption_at_1_per_μm_eV": 0.93, "onset_above_band_gap_eV": 0.18, "onset_of_direct_absorption_at_10_per_μm_eV": 1.59, "direct_absorption_at_589_nm_per_μm": 20, "efficiency_of_an_ideal_solar_cell_0.5_μm_thick_by_direct_absorption_percent": 22.2}, "structure": {"cell": {"a": 4.355, "c": 20.867}, "sites": [["Fr", "3a", 0, 0, 0], ["Pb", "3a", 0, 0, 0.484], ["As", "3a", 0, 0, 0.2139]], "relaxed_in": "r²SCAN+rVV10", "starting_structure": "a guess, made by putting other elements into another crystal's structure, with its cell estimated from like compounds, by learned potentials and a fit to DFT's volumes"}, "ground_state": {"method": "r²SCAN+rVV10", "program": "dft", "energy_above_hull_meV_per_atom": 0, "magnetic_order": "none"}, "notes_on_the_results": {"notes": ["Spin–orbit coupling takes much of HSE06's least direct gap, so this spectrum, which lacks it, may be far from the real one.", "Every transition is moved up by 0.11 eV, which makes the least direct gap 0.93 eV, as in HSE06. The band gap in HSE06 is 0.75 eV, and without phonons nothing is absorbed between the two.", "The transition across r²SCAN+rVV10's least direct gap, at a point near k = (0, 0.07, 1.45), is allowed: its Kane energy 2|p|²/m is 2.46 eV, as a mean over polarisations (2.1 across c and 3.1 along c).", "Up to 8 eV, the mean ε₂, smoothed by 0.1 eV, has peaks of 17 at 3.3 eV and 12 at 4.0 eV.", "Light of 589 nm lies above the direct gap, so the index there is the real part of a complex one, which we haven't tested and which can change fast with the wavelength. The mean index doesn't rise from 656 nm to 486, where it is 3.67 and 3.42, so it has no Abbe number.", "Sunlight (AM1.5G) offers 57.8 mA/cm² above the band gap of 0.75 eV, of which a film 500 nm thick on a mirror, with no reflection at its front, absorbs 51.6 by direct transitions. With only the radiative loss of a perfect absorber with that gap, a film's efficiency would be 22.2%.", "Spin–orbit coupling, which is left out, narrows the least direct gap by 0.48 eV, and may move the onsets by as much. A solar cell's efficiency could be far from this one.", "Spin–orbit coupling may invert these bands, which would make this spectrum's edge false."]}, "run_times": {"this_property": ["HSE06 single point with band energies (3 atoms, 196 k-points, bands at 4 k-points): 32 s on 16 vCPUs (Intel Xeon).", "r²SCAN+rVV10 single point with independent-particle optics, 2 runs (3 atoms, 256 k-points): 16 s (1 k-point for the optics, 7 empty bands) and 3.3 min (20 empty bands, k·p interpolation between the k-points) on 4 vCPUs (AMD EPYC).", "Together these used 23 vCPU-minutes."]}}